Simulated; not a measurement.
{"step": "SiH2CH2CHCH2* → CH2CHCH2* + SiH2*", "face": "CoSi₂(111)", "about": "Part of a network of reactions for the thermal atomic layer deposition of CoSi2 on itself. The slab was cut from the crystal at rev-vdW-DF2's lattice (a = 5.349 Å), and is 10.7 Å thick, with its lowest 50% of atoms held and Si outermost. In rev-vdW-DF2 it had the lowest surface energy of 18 endings of 9 low-index faces that aren't polar, each in its smallest cell, at chemical potentials midway between those of the film's equilibria with its two neighbouring solids. In rev-vdW-DF2's tests of this slab with Cl, CO and an adatom, a finer k-mesh than the energies' moved an energy of adsorption by up to 0.02 eV (1.6%), a wider cell (where the site was the same) by 0.01 eV (1.2%), and more held layers by 0.09 eV (7.5%), where the percentages are of those energies' mean size.", "method": "Plane-wave PAW DFT in our DFT code. rev-vdW-DF2 made the structures and vibrations, from starts that learned potentials proposed, and r²SCAN+rVV10, optB88-vdW and RPBE are single points on those structures. optB88-vdW is close kin to rev-vdW-DF2, so their agreement shows little, and RPBE has no dispersion, so it binds large fragments too weakly. A star marks what is adsorbed. Each fragment is alone in its cell on a clean face, where a film that grows is crowded and rough. Energies are electronic, with no zero-point energy unless they say so. The slab is Co36Si72, with its lowest 54 atoms held, in a cell of 1.12 nm² by 27.5 Å, with a dipole correction. Its k-mesh is 2×2 shifted for structures and 3×3 shifted for energies, which are extrapolated from a Gaussian smearing of 0.2 eV. Each energy had a search for lower electronic states. rev-vdW-DF2's also tested for a magnet, and the other methods have spin only where it found one. Wavenumbers are with the slab held still, so by the reduced mass the stretch of a bond to one of its atoms is too low, by up to about half where that atom is much the lighter. Reactants and products are each at their lowest found, and apart, from runs that aren't among those timed here. Atoms count as bonded within 1.22 times the sum of their covalent radii plus 0.1 Å, and hollows of different stacking aren't told apart.", "search": "The learned potential PET-MAD began 18 scans and 40 guesses with the bonds half made, and refined the lowest, which it also tried at 24 other places. Another learned potential climbed from 32 copies of the lowest tops. DFT tried 3 of the lowest paths, and a lower one may exist. Moves between sites and conformers are taken to be faster than the step. One calculator jumped between all these structures, which is the likely cause of any warning on its trajectory's energy.", "known_errors": ["Against 15 barriers of small molecules on Ru, Rh, Ir and NiAl, derived from measurements (three are those of functionals that match molecular beams, one of them RPBE), the mean absolute error was 0.41 eV (46% of the mean size) in rev-vdW-DF2, 0.50 (55%) in r²SCAN+rVV10, 0.35 (39%) in optB88-vdW and 0.16 (18%) in RPBE. On average rev-vdW-DF2 put the 7 from the gas 0.56 eV (77%) too low, the 5 splittings on the surface 0.29 eV (31%) too low and the 3 recombinations 0.28 eV (22%) too high. In rev-vdW-DF2, 29 differences between them of over 0.2 eV (0.87 on average) were 58% off, and 86% had the right sign. So rev-vdW-DF2 missed our pass mark (0.2 eV and 25%, with differences under 50% off and 85% right in sign). RPBE met it. Trends between faces are barely tested. No measured case had a halogen, a precursor or a large ligand, or was on Mo or a silicide.", "A random 162 steps were searched again on PET-MAD alone, about three times as hard and from another seed. In rev-vdW-DF2 its top was over 0.1 eV lower (about 14% of a typical barrier) in 24, and that much higher in 11. Only 10 of the lower ones were converged saddles that lead to the products, and those were at most 0.5 eV lower.", "As a test of the program alone, VASP made r²SCAN+rVV10 single points on the same structures for 1099 steps of smaller fragments without spin. Its barriers differed from our DFT code's by a mean 0.004 eV (0.6% of their mean size), and by at most 0.03."], "outcome": "The top is a saddle that was converged on DFT's forces, with a negative curvature along its mode. DFT relaxations from its two sides gave the structures before and after it. Those could stop at 0.05 eV/Å, so either may be a shelf and no true minimum.", "top_above_the_reactants_eV": {"rev-vdW-DF2": 0.39, "r²SCAN+rVV10": 0.55, "optB88-vdW": 0.25, "RPBE": 0.22, "range": "0.33 eV, 94% of their mean size (0.30 eV without RPBE)"}, "reaction_energy_eV": {"rev-vdW-DF2": -0.01, "r²SCAN+rVV10": -0.09, "optB88-vdW": -0.01, "RPBE": -0.05, "range": "0.08 eV, of values near zero (0.08 eV without RPBE)", "signs": "too near zero to tell"}, "rates": {"about": "By transition-state theory, at kT/h over the highest in free energy of the top and the two sides, with no tunnelling, diffusion or count of equivalent paths. Where two fragments meet, a constant is per site, and is to be multiplied by both coverages. The adsorbate's atoms vibrate harmonically on a rigid slab, with imaginary modes and those under 50 cm⁻¹ raised to that, which understates the entropy of what is loosely bound.", "°C": [200, 300, 400], "forward": {"rev-vdW-DF2_zero_point_change_to_the_top_eV": -0.01, "rev-vdW-DF2_prefactor_over_the_top_at_300_°C_per_s": "3.9e+13", "log10_rate_constant_per_s": {"rev-vdW-DF2": [9.5, 10.3, 10.8], "r²SCAN+rVV10": [7.8, 8.9, 9.6], "optB88-vdW": [11.0, 11.5, 11.9], "RPBE": [11.3, 11.8, 12.1], "range": [3.5, 2.9, 2.5], "range_without_RPBE": [3.2, 2.6, 2.3]}}, "backward": {"rev-vdW-DF2_zero_point_change_to_the_top_eV": 0.01, "rev-vdW-DF2_prefactor_over_the_top_at_300_°C_per_s": "1.1e+13", "log10_rate_constant_per_s": {"rev-vdW-DF2": [8.7, 9.4, 10.0], "r²SCAN+rVV10": [6.1, 7.4, 8.2], "optB88-vdW": [10.2, 10.7, 11.1], "RPBE": [10.0, 10.6, 11.0], "range": [4.1, 3.3, 2.9], "range_without_RPBE": [4.1, 3.3, 2.9]}}}, "in_rev-vdW-DF2": {"apart": {"SiH2CH2CHCH2*": "C to 1 Co and 1 Si (×2); Si to 1 Co and 2 Si", "CH2CHCH2*": "C to 1 Co and 1 Si; C to 1 Co; C to 1 Si", "SiH2*": "Si to 1 Co and 2 Si"}, "along_the_path": {"before": {"eV_against_the_top_on_the_structures_mesh": -0.12, "parting_C6–Si9_Å": 2.01, "bonded": "C to 1 Si; Si to 1 Co and 2 Si"}, "top": {"eV_against_the_top_on_the_structures_mesh": 0.0, "parting_C6–Si9_Å": 2.48, "bonded": "C to 1 Si; Si to 1 Co and 2 Si"}, "after": {"eV_against_the_top_on_the_structures_mesh": -0.13, "parting_C6–Si9_Å": 3.42, "bonded": "C to 1 Si; Si to 1 Co and 2 Si"}}, "at_the_top": {"bonds_to_the_slab_Å": {"C1–Si(s)": [1.97], "Si9–Co(s)": [2.24], "Si9–Si(s)": [2.66, 2.78]}, "own_bonds_Å": {"C1–C4": 1.47, "C4–C6": 1.37, "Si9–H10": 1.5, "Si9–H11": 1.5}, "bader_charge_e": -0.25, "bader_charges_e": {"C1": -0.54, "C4": -0.01, "C6": -0.19, "Si9": 1.56}, "work_function_eV": {"clean": 5.15, "with_it": 4.48}, "d_band_centre_of_the_bonded_atoms_when_clean_eV": -1.26, "largest_move_of_a_slab_atom_Å": 0.13, "wavenumbers_cm-1": "156i 57 108 116 153 168 273 306 386 446 470 609 678 708 744 845 904 914 978 1009 1036 1181 1267 1359 1404 1524 2071 2087 2951 3013 3025 3043 3112", "structure_Å": "C1 0.00 0.00 2.05; H2 -0.78 -0.72 2.33; H3 -0.30 1.02 2.33; C4 1.32 -0.33 2.58; H5 2.02 0.51 2.70; C6 1.75 -1.58 2.95; H7 2.58 -1.65 3.66; H8 1.07 -2.43 2.92; Si9 3.75 -2.31 1.67; H10 3.63 -3.61 2.42; H11 4.56 -1.39 2.53; Si(s) -0.05 0.05 0.07; Co(s) 3.69 -2.11 -0.56; Si(s) 1.75 -3.24 -0.03; Si(s) 5.64 -3.23 0.04"}}, "run_times": ["a search for a fragment's poses with the learned potential PET-MAD (119 atoms): 865 s on 16 vCPUs (AMD EPYC).", "a search for a step's saddles with the learned potential PET-MAD (119 atoms): 950 s on 16 vCPUs (AMD EPYC).", "rev-vdW-DF2 search for a saddle and its ends in our DFT code, with the learned potential PET-MAD choosing the steps (119 atoms): 1,064 s on 16 vCPUs (AMD EPYC).", "rev-vdW-DF2 relaxation of a slab in our DFT code (108 atoms): 32 s on 16 vCPUs (AMD EPYC).", "rev-vdW-DF2 single point on a slab in our DFT code, with a search for lower electronic states, 3 runs (108 to 119 atoms): 19 to 395 s each on 16 vCPUs (AMD EPYC).", "r²SCAN+rVV10 single point on a slab in our DFT code, with a search for lower electronic states, 2 runs (108 to 119 atoms): 115 to 231 s each on 16 vCPUs (AMD EPYC).", "optB88-vdW single point on a slab in our DFT code, with a search for lower electronic states, 2 runs (108 to 119 atoms): 45 to 75 s each on 16 vCPUs (AMD EPYC).", "RPBE single point on a slab in our DFT code, with a search for lower electronic states, 2 runs (108 to 119 atoms): 34 to 60 s each on 16 vCPUs (AMD EPYC).", "searches for saddles and their ends with a learned potential, and not DFT (119 atoms): 24 s on one shared H100.", "rev-vdW-DF2 force constants of an adsorbate by finite differences in our DFT code, 2 runs (119 atoms): 686 to 724 s each on 16 vCPUs (AMD EPYC)."]}